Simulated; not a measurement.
{"subject": "Segregation of Ru to the coincidence interface of Cu(001) with TiN(001)", "series": ["Guests at the coincidence interface of Cu(001) with TiN(001), in which the guest changes", "Ru at the interfaces of Cu (fcc), in which the other material or the faces that meet changes"], "method": "Plane-wave PAW r²SCAN, at a cutoff of 510 eV, with no spin–orbit coupling, zero-point energy or entropy. The periodic cell has 177 sites and one guest for every 0.83 nm² of the interface, 9.1 Å from its images. Its size is fixed, and its second interface, whose atoms are held, is 15.0 Å away across the Cu. The learned potential PET-MAD proposed forms at the interface from 29 starts. r²SCAN relaxed 8 of those forms, mostly the likeliest to be lowest. The perfect crystal, in a cell of 108 sites, was searched likewise. The starts had the guest both on sites and in holes, and an atom that it replaces goes to the perfect crystal. A guest beside a vacancy wasn't tried, and a large one may lie lower there. Nor was it tried on the sites of the TiN or inside that, where it may lie lower. Relaxations ran to 0.015 eV/Å, looser than the program's default, on 5 k-points with a Gaussian smearing of 0.25 eV. Each energy is a single point on 30 k-points, at a smearing of 0.15 eV, with a search for lower electronic states, extrapolated to no smearing. In those the program solves a few k-points and interpolates to the rest, which isn't its default, and the search's trials take a coarser mesh. The other cells' meshes are about as dense. The other methods are such single points on r²SCAN's lowest structures, scaled to their own volume of Cu: PBEsol (480 eV, lengths × 0.9964) and RPBE (480 eV, lengths × 1.0269). Neighbours are an element's atoms up to 1.25 times as far as its nearest. A segregation energy is a form's energy less that of the guest's lowest form in the perfect crystal, so a negative one means that the interface binds it. Whether the guest would dissolve or precipitate isn't tested.", "known_errors": "In our tests on 6 cases at interfaces, twice the area moved the lowest segregation energy by 0.04 eV on average (8% of the mean size, and at most 0.11 eV), and the change in the work of separation by 0.07 eV on average (8% of the mean size, and at most 0.18 eV). Harder searches on other potentials found a form over 0.05 eV lower, in the bulk or at the interface, in none of 20 random cases, and on the faces in 4 of 20. None of those tests had a compound wire or SiO2. ", "lab_check": "Too few measurements could be compared to pass or fail our segregation energies at interfaces. Against the only one, a loosely measured enthalpy at Al's interface with Al₂O₃, r²SCAN bound the guest too weakly, by 57% of the measured size.", "clean_interface": {"method": "r²SCAN", "surface_cells_of_wire_and_partner": [13, 9], "angle_between_their_shortest_lattice_vectors_deg": 33.7, "wire_strain_percent": 0, "partner_principal_strains_percent": [1.5, 1.5], "wire_thickness_A": 15.0, "partner_thickness_A": 8.6, "wire_atoms_in_a_full_layer": 13, "wire_atoms_added_at_the_interface": 1, "wires_outer_layers": [{"atoms": 14, "spacing_from_the_partners_first_layer_A": 2.32}], "pairs_across_the_interface": {"Cu-N": {"shortest_A": 1.99, "within_2.44_A": {"pairs_per_nm2": 7.2, "mean_A": 2.01}}, "Cu-Ti": {"shortest_A": 2.67, "within_3.5_A": {"pairs_per_nm2": 45.7, "mean_A": 2.96}}}, "work_of_separation_J_m2": 1.44, "parted_face": "The faces keep the interface's own arrangement or number of atoms, so they aren't both perfect.", "work_of_adhesion_against_a_perfect_face_J_m2": 1.32, "work_of_parting_one_layer_within_the_wire_J_m2": 2.85, "found_by": "learned potentials' searches over translations and the number of the wire's atoms, with the lowest forms relaxed in r²SCAN. The orientation and termination were chosen, and the interface was kept sharp."}, "in_the_perfect_crystal": [{"form": "in place of Cu", "r²SCAN": {"site_without_the_guest": {"neighbours": "12 Cu at a mean 2.53 Å", "Voronoi_volume_A3": 11.4}, "guest_to_neighbours_A": {"Cu": [2.55, 2.55, 2.56, 2.56, 2.56, 2.56, 2.56, 2.56, 2.56, 2.56, 2.56, 2.56]}, "guest_Voronoi_volume_A3": 11.8, "largest_move_of_the_host_A": 0.03, "guest_Bader_charge_e": -0.25, "guest_Hirshfeld_moment_muB": 0.0}, "PBEsol": {"guest_Hirshfeld_moment_muB": 0.0}, "RPBE": {"guest_Hirshfeld_moment_muB": 0.0}}], "at_the_interface": [{"form": "in place of Cu, 0.9 Å from the plane", "such_places_per_nm2": 2.41, "r²SCAN": {"site_without_the_guest": {"neighbours": "1 N at a mean 2.05 Å, 9 Cu at a mean 2.69 Å and 4 Ti at a mean 2.98 Å", "Voronoi_volume_A3": 12.8}, "guest_to_neighbours_A": {"N": [1.99], "Cu": [2.48, 2.57, 2.63, 2.64, 2.73, 2.85, 2.87, 2.87, 2.95], "Ti": [2.73, 2.81, 2.99, 3.09]}, "guest_Voronoi_volume_A3": 13.1, "largest_move_of_the_host_A": 0.07, "guest_Bader_charge_e": -0.22, "guest_Hirshfeld_moment_muB": 0.0, "segregation_energy_eV": -0.98}, "PBEsol": {"guest_Hirshfeld_moment_muB": 0.0}, "RPBE": {"guest_Hirshfeld_moment_muB": 0.0}}, {"form": "in place of Cu, 0.8 Å from the plane", "such_places_per_nm2": 2.41, "r²SCAN": {"site_without_the_guest": {"neighbours": "1 N at a mean 2.00 Å and 7 Cu at a mean 2.61 Å", "Voronoi_volume_A3": 12.7}, "guest_to_neighbours_A": {"N": [1.97], "Cu": [2.48, 2.5, 2.55, 2.56, 2.68, 2.9, 2.93, 3.05]}, "guest_Voronoi_volume_A3": 13.1, "largest_move_of_the_host_A": 0.1, "guest_Bader_charge_e": -0.2, "guest_Hirshfeld_moment_muB": 0.0, "segregation_energy_eV": -0.97}}, {"form": "in place of Cu, 1.3 Å from the plane", "such_places_per_nm2": 2.41, "r²SCAN": {"site_without_the_guest": {"neighbours": "8 Cu at a mean 2.52 Å, 1 N at a mean 2.57 Å and 3 Ti at a mean 3.12 Å", "Voronoi_volume_A3": 12.7}, "guest_off_that_site_A": 0.54, "guest_to_neighbours_A": {"N": [2.04], "Cu": [2.45, 2.5, 2.65, 2.7, 2.74, 2.82, 2.86, 2.96], "Ti": [2.54, 2.88, 3.03]}, "guest_Voronoi_volume_A3": 13.2, "largest_move_of_the_host_A": 0.25, "guest_Bader_charge_e": -0.21, "guest_Hirshfeld_moment_muB": 0.0, "segregation_energy_eV": -0.75}}, {"form": "in place of Cu, 0.8 Å from the plane", "such_places_per_nm2": 2.41, "r²SCAN": {"site_without_the_guest": {"neighbours": "1 N at a mean 1.99 Å, 7 Cu at a mean 2.53 Å and 4 Ti at a mean 2.93 Å", "Voronoi_volume_A3": 12.0}, "guest_to_neighbours_A": {"N": [1.98], "Cu": [2.45, 2.52, 2.53, 2.55, 2.64, 2.74, 2.74], "Ti": [2.66, 2.77, 2.98, 3.08]}, "guest_Voronoi_volume_A3": 12.5, "largest_move_of_the_host_A": 0.11, "guest_Bader_charge_e": -0.31, "guest_Hirshfeld_moment_muB": 0.0, "segregation_energy_eV": -0.73}}, {"form": "in place of Cu, 0.8 Å from the plane", "such_places_per_nm2": 2.41, "r²SCAN": {"site_without_the_guest": {"neighbours": "9 Cu at a mean 2.53 Å, 2 Ti at a mean 3.06 Å and 2 N at a mean 3.10 Å", "Voronoi_volume_A3": 12.6}, "guest_off_that_site_A": 1.07, "guest_to_neighbours_A": {"N": [2.01], "Cu": [2.45, 2.63, 2.63, 2.65, 2.67, 2.83, 2.84, 2.9, 2.92], "Ti": [2.7, 2.79, 3.04, 3.1]}, "guest_Voronoi_volume_A3": 13.0, "largest_move_of_the_host_A": 1.08, "guest_Bader_charge_e": -0.23, "guest_Hirshfeld_moment_muB": 0.0, "segregation_energy_eV": -0.7}}, {"form": "in place of Cu, 2.6 Å from the plane (the roomiest site)", "such_places_per_nm2": 2.41, "r²SCAN": {"site_without_the_guest": {"neighbours": "13 Cu at a mean 2.70 Å", "Voronoi_volume_A3": 13.3}, "guest_to_neighbours_A": {"Cu": [2.53, 2.54, 2.55, 2.62, 2.64, 2.64, 2.69, 2.73, 2.73, 2.79, 2.8, 2.86, 2.92, 3.12]}, "guest_Voronoi_volume_A3": 13.5, "largest_move_of_the_host_A": 0.08, "guest_Bader_charge_e": -0.15, "guest_Hirshfeld_moment_muB": 0.0, "segregation_energy_eV": -0.4}}, {"form": "in place of Cu, 3.1 Å from the plane (the tightest site)", "such_places_per_nm2": 2.41, "r²SCAN": {"site_without_the_guest": {"neighbours": "11 Cu at a mean 2.51 Å", "Voronoi_volume_A3": 11.5}, "guest_to_neighbours_A": {"Cu": [2.42, 2.51, 2.53, 2.55, 2.57, 2.57, 2.58, 2.59, 2.59, 2.59, 2.72]}, "guest_Voronoi_volume_A3": 12.3, "largest_move_of_the_host_A": 0.26, "guest_Bader_charge_e": -0.21, "guest_Hirshfeld_moment_muB": 0.67, "segregation_energy_eV": 0.22}}], "lowest_form": {"segregation_energy_eV": {"r²SCAN": -0.98, "PBEsol": -0.95, "RPBE": -0.89}, "agreement": "The methods agree on the sign. In r²SCAN, PBEsol and RPBE the interface binds the guest. They span 0.09 eV, or 9% of the largest."}, "cohesion": {"method": "The cell is parted between its two materials by 13 Å of vacuum, with a dipole correction, and relaxed. The change in the work of separation is the guest's energy on the faces less that in its lowest form at the interface (Rice and Wang's measure), so a positive one strengthens it and a negative one embrittles it. This is ideal brittle parting, with no plasticity, and it matters only as far as the guest gathers there. r²SCAN relaxed 6 of the potential's forms on the faces. The two materials stay joined at the cell's second interface.", "lab_check": "This sort missed its lab check, of the sign of a guest's effect on adhesion. With the guest in the lowest form that counted on either face, r²SCAN (in some cases r²SCAN+rVV10) had the right sign in 12 of 13 cases where it lowers a measured adhesion, and in 6 of 11 where it raises one (3 of 11 before we found values on oxides' faces unsound, and stopped counting them). With the guest kept on the wire's face those were 9 of 13 and 9 of 11. Most of the measurements are loose, and a bare face can be far more reactive than a real one.", "with_the_guest_on_the_face_of_the_wire": {"form": "in place of Cu, 1.4 Å beneath the outermost plane of the face of Cu, though open to the vacuum", "r²SCAN": {"site_without_the_guest": {"neighbours": "9 Cu at a mean 2.52 Å"}, "guest_to_neighbours_A": {"Cu": [2.45, 2.54, 2.55, 2.57, 2.57, 2.58, 2.6, 2.63, 2.63]}, "largest_move_of_the_host_A": 0.1, "guest_Bader_charge_e": -0.12, "guest_Hirshfeld_moment_muB": 1.39, "change_in_work_function_eV": 0.05, "segregation_energy_eV": 0.38}, "PBEsol": {"guest_Hirshfeld_moment_muB": 0.0}, "RPBE": {"guest_Hirshfeld_moment_muB": 0.95}, "change_in_work_of_separation_eV_per_guest": {"r²SCAN": 1.36, "PBEsol": 1.46, "RPBE": 1.41}, "at_this_coverage": {"r²SCAN": {"J_m2": 0.26, "percent_of_the_clean_work": 18.2}}, "agreement": "The methods agree on the sign. In r²SCAN, PBEsol and RPBE it raises the work of separation of the interface. They span 0.10 eV, or 7% of the largest."}, "with_the_guest_on_the_face_of_the_other_material": {"form": "added, 1.7 Å beyond the outermost plane of the face of TiN", "r²SCAN": {"guest_to_neighbours_A": {"N": [1.92], "Ti": [2.29, 2.83, 2.84]}, "largest_move_of_the_host_A": 0.2, "guest_Bader_charge_e": -0.44, "guest_Hirshfeld_moment_muB": 0.0, "change_in_work_function_eV": 0.16, "segregation_energy_eV": 1.88}, "PBEsol": {"guest_Hirshfeld_moment_muB": 0.0}, "RPBE": {"guest_Hirshfeld_moment_muB": 0.0}, "change_in_work_of_separation_eV_per_guest": {"r²SCAN": 2.86, "PBEsol": 3.12, "RPBE": 2.6}, "at_this_coverage": {"r²SCAN": {"J_m2": 0.55, "percent_of_the_clean_work": 38.3}}, "agreement": "The methods agree on the sign. In r²SCAN, PBEsol and RPBE it raises the work of this parting, which isn't the easiest. They span 0.52 eV, or 17% of the largest."}}, "structure": {"about": "The lowest form at the interface, relaxed in r²SCAN, in Å, from the guest outwards. The interface is normal to z.", "cell": [[-7.585, 5.057, 0.0], [-5.057, -7.585, 0.0], [3.792, -2.528, 23.66]], "atoms": "Ru 0.00 0.00 0.00; N -0.18 0.22 1.97; Cu -2.35 -0.11 -0.78; Cu 0.65 2.44 -0.49; Cu -0.59 1.09 -2.32; Cu 2.40 -1.11 0.02; Cu -0.65 -1.39 -2.26; Ti 0.26 -1.92 1.93; Ti 1.92 0.73 1.91; Cu 1.97 0.87 -1.87; Cu 0.68 -2.72 -0.64; Cu -1.68 -2.33 -0.06; Cu -1.87 2.23 -0.48; Ti -2.31 -0.16 1.89; Ti -0.60 2.34 1.92; Cu 1.92 -1.54 -2.33; N 2.37 -1.48 1.99; N -1.86 -2.32 1.95; N 1.50 2.76 1.95; N -2.70 1.91 1.94; Ti -0.18 0.22 3.98; Cu 4.04 0.71 0.01; Cu 0.69 -0.19 -4.05; Cu -3.12 1.18 -2.57; Cu 3.11 2.83 -0.65; Cu -0.66 3.58 -2.28; Cu -3.16 -1.45 -2.53; N 0.24 -1.88 4.01; N 1.92 0.65 3.98; N 0.66 -3.99 1.97; Cu -1.82 -0.16 -4.17; N -2.29 -0.20 3.97; N 4.02 1.06 1.97; Cu -0.62 -3.88 -2.41; N -0.60 2.33 3.98; Cu -4.63 -0.61 -0.05; Cu 1.90 3.51 -2.56; Cu -4.35 1.80 -0.66; Cu 0.62 2.29 -4.15; Cu -1.24 4.67 -0.08; N -4.40 -0.62 1.94; Ti 2.34 -1.45 4.03; Ti 2.72 -3.58 1.95; Cu -3.97 -2.81 -0.78; N -1.04 4.44 1.94; Cu 0.65 -2.70 -4.15; Ti -1.87 -2.30 4.02; Ti 4.46 -1.12 1.96; Ti -1.40 -4.41 1.94; Cu 1.91 -4.07 -2.42; Ti 1.51 2.76 4.05; Cu 3.18 -0.18 -4.02; Cu 4.42 1.20 -2.32; Cu -1.86 2.41 -4.16; Ti -3.96 -2.77 1.91; Cu 0.61 -5.15 -0.60; Ti -2.72 1.89 4.04; Cu -1.87 -2.70 -4.19; Cu -3.21 3.83 -1.84; Cu 3.18 2.29 -4.16; Ti 0.66 -3.99 4.08; Ti 4.03 1.06 4.03; Ti -4.39 -0.63 4.02; N 2.76 -3.57 4.01; Cu -0.60 1.08 -5.93; N 4.45 -1.05 3.99; Ti -1.02 4.44 4.02; Cu -4.43 -0.20 -4.18; Cu -0.59 -1.44 -5.92; N -0.19 0.22 6.12; N -1.44 -4.41 4.01; N -3.97 -2.73 3.97; Cu -5.67 -1.51 -2.21; Cu 1.91 1.05 -5.91; Cu 1.92 -1.43 -5.91; Cu 0.57 4.84 -4.16; Ti 0.24 -1.89 6.15; Ti 1.92 0.66 6.12; Ti 1.07 -6.08 1.98; Cu -4.42 2.40 -4.15; Ti -2.30 -0.19 6.12; Ti -0.61 2.33 6.12; Cu -1.92 4.87 -4.04; Cu 0.64 -5.26 -4.15; N 2.34 -1.46 6.15; Cu -3.14 1.10 -5.90; N -1.87 -2.30 6.14; Cu -3.15 -1.45 -5.92; N 1.50 2.75 6.15; Cu -0.64 3.61 -5.94; N -2.72 1.91 6.15; Cu 1.90 3.59 -5.91; Cu -0.61 -3.99 -5.93; N 1.08 -6.10 4.02; N 0.66 -3.99 6.19; N 4.03 1.07 6.15; Cu 4.44 1.05 -5.92; N -4.40 -0.62 6.14; Ti 2.76 -3.57 6.14; Cu -3.15 3.64 -5.92; Ti 4.45 -1.05 6.11; N -1.02 4.44 6.14; Ti -1.45 -4.40 6.14; Cu 0.66 -0.19 -7.72; Ti -3.97 -2.74 6.11; Cu -1.88 -0.18 -7.70; Cu 0.65 2.34 -7.71; Ti -0.23 0.23 8.19; Cu 0.65 -2.71 -7.71; Cu -1.88 2.33 -7.71; Cu -5.67 1.09 -5.93; Cu 3.17 -0.19 -7.72; Cu -5.70 -1.46 -5.93; Cu -1.87 -2.72 -7.69; N 1.92 0.65 8.19; N 0.25 -1.86 8.27; N -0.61 2.33 8.15; N -2.29 -0.20 8.19; Ti 2.34 -1.41 8.19; Cu 3.17 2.33 -7.70; Ti 1.08 -6.09 6.14; Ti -1.91 -2.29 8.18; Ti 1.49 2.72 8.19; Cu -4.41 -0.19 -7.70; Cu 0.65 4.86 -7.70; Ti 0.65 -3.99 8.22; Cu -4.40 2.35 -7.70; Ti 4.02 1.02 8.19; Cu -1.89 4.87 -7.72; N 4.45 -1.04 8.19; N 2.78 -3.59 8.27; N -1.47 -4.39 8.27; N -3.99 -2.72 8.19; Cu -0.60 1.08 -9.50; Cu -0.62 -1.45 -9.48; Cu 1.91 1.07 -9.51; Cu 1.92 -1.46 -9.51; Ti 4.87 -3.11 8.19; Cu -3.15 1.07 -9.48; Cu -3.14 -1.46 -9.49; Cu -0.62 3.60 -9.50; Cu -0.61 -3.99 -9.49; Cu 1.93 3.61 -9.48; N 1.06 -6.12 8.27; Cu -6.94 -0.19 -7.71; Ti 3.22 -5.68 8.18; Cu 0.56 -1.54 10.37; Ti 6.60 -0.62 8.19; Cu -3.14 3.60 -9.51; Cu 0.68 1.06 10.63; Cu -1.88 1.04 10.63; Cu -1.91 -1.47 10.71; Cu -5.67 1.09 -9.49; Cu -5.66 -1.47 -9.48; Cu 3.20 1.03 10.71; Cu 0.66 3.62 10.63; Cu 3.17 -1.42 10.71; Cu -1.79 -4.07 10.37; Cu 0.64 -0.22 -11.31; Cu -1.88 -0.17 -11.27; Cu 3.10 -3.90 10.37; Cu 0.69 2.36 -11.27; Cu 0.65 -3.99 10.81; Cu 0.63 -2.69 -11.27; Cu -1.91 2.31 -11.27; Cu -3.15 6.13 -9.51; Cu -1.85 -2.72 -11.27; Cu 5.80 1.15 10.37; Cu 3.16 2.35 -11.31; Cu -4.43 -0.20 -11.27; Cu 5.69 -1.46 10.63; Cu 0.66 4.84 -11.27; Cu -4.38 2.32 -11.31; Cu -1.86 4.89 -11.31; Cu 3.22 -6.50 10.71; Cu -4.40 4.86 -11.28; Cu -6.91 -0.22 -11.27"}, "run_times": ["relaxations with the learned potential PET-MAD, which propose the guest's sites, 3 runs (108 to 177 atoms): 136 to 247 s each on 16 vCPUs (AMD EPYC, Intel Xeon).", "r²SCAN relaxation, 3 runs (108 atoms): 95 to 492 s each on 8 vCPUs (AMD EPYC).", "r²SCAN relaxation, in which at least one calculation stopped for want of memory: 716 s on 8 vCPUs (Intel Xeon).", "r²SCAN relaxation, 7 runs (109 to 177 atoms): 289 to 2,077 s each on 16 vCPUs (AMD EPYC, Intel Xeon).", "r²SCAN single point, with a search for lower electronic states, in the DFT code, 2 runs (108 to 177 atoms): 36 to 73 s each on one H200.", "r²SCAN single point, with a search for lower electronic states, in the DFT code, 2 runs (108 to 177 atoms): 1,008 to 1,613 s each on 16 vCPUs (AMD EPYC).", "PBEsol stresses of the perfect crystal, for its lattice, in the DFT code (1 atoms): 4 s on 16 vCPUs (AMD EPYC).", "PBEsol single point, with a search for lower electronic states, in the DFT code, 4 runs (108 to 177 atoms): 22 to 48 s each on one H200.", "RPBE stresses of the perfect crystal, for its lattice, in the DFT code (1 atoms): 5 s on 16 vCPUs (AMD EPYC).", "RPBE single point, with a search for lower electronic states, in the DFT code, 3 runs (108 to 177 atoms): 26 to 46 s each on one H200.", "RPBE single point, with a search for lower electronic states, in the DFT code, 4 runs (108 to 178 atoms): 30 to 62 s each on one H100.", "r²SCAN relaxation, in which at least one calculation stopped for want of memory, 2 runs: 780 to 2,864 s each on 16 vCPUs (AMD EPYC, Intel Xeon).", "r²SCAN relaxation, 13 runs (177 to 178 atoms): 15 to 78 s each on one H100.", "r²SCAN single point, with a search for lower electronic states, in the DFT code, 9 runs (177 to 178 atoms): 51 to 87 s each on one H100.", "PBEsol single point, with a search for lower electronic states, in the DFT code, 3 runs (177 to 178 atoms): 44 to 54 s each on one H100.", "r²SCAN relaxation (177 atoms): 19 s on one H200."]}